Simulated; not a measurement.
{"formula": "Na3NdSc2Te6", "space_group": "C2/m", "property": "point defect", "of": {"defect": "Sc on Nd's site"}, "method": {"name": "DD-RSH-CAM supercell at one k-point, with the atoms held where r²SCAN+rVV10 left them after a search in PBEsol, and corrected for its size", "program": "VASP 6.6.1, with our DFT code for the band gap and the permittivities, and pydefect 0.10.1 for the correction"}, "notes": ["Charges from +2 to −2 were calculated, in a supercell of 48 atoms whose images lie 11.7 Å apart. There, at one mean-value k-point, away from Γ, VASP relaxed 14 defect structures with PBEsol, and then, with r²SCAN+rVV10, the best at each charge that the defect held. A relaxation stops, often at its first step in the second functional, once it is predicted to gain under 4 meV more in the first or 8 meV in the second, and that gain is counted. One that runs out of steps may have up to 50 meV left. The size correction (after Kumagai and Oba) uses a static permittivity of 10.4 to 19.8 by axis.", "Where Sc has a partly filled d or f shell, its levels are less sure, since its structures and spins come from semilocal functionals, and a hybrid too can misplace such a shell.", "An electron that might trap itself beside it wasn't sought. Only the nearest neighbours are listed, so longer bonds may be left out.", "The remaining notes are on the crystal's structure and ground state.", "Nd is calculated as trivalent, with its 4f electrons held in the core, so their moment and levels are left out. Its PAW file is pslibrary's, regenerated with an added f projector that was set by agreement with VASP.", "Without spin–orbit coupling, a narrow gap in r²SCAN+rVV10 of a compound of Sb, Te, Hg or Tl can be too wide as well as too narrow.", "With spin–orbit coupling a gap in r²SCAN+rVV10 is usually too narrow, so it needn't be nearer the real one than the gap without.", "The ground state's values with spin–orbit coupling are our DFT code's without it, plus the changes that VASP finds in r²SCAN, since our DFT code can't add it with our PAW files that hold 4f electrons in the core."], "caution": "The crystal's structure or ground state is in some doubt; see the notes after the results.", "structure": {"cell": {"a": 7.481, "b": 12.965, "c": 7.824, "beta": 108.7}, "sites": [["Na", "2a", 0, 0, 0], ["Na", "4g", 0, 0.3402, 0], ["Nd", "2d", 0, 0.5, 0.5], ["Sc", "4h", 0, 0.1679, 0.5], ["Te", "4i", 0.2237, 0, 0.7283], ["Te", "8j", 0.2468, 0.1761, 0.2702]], "relaxed_in": "r²SCAN+rVV10", "starting_structure": "a calculated one from the Alexandria database"}, "values": {"host_band_gap_eV": 1.82, "stable_charges": [0], "transition_levels": []}, "ground_state": {"method": "r²SCAN+rVV10", "program": "our DFT code", "energy_above_hull_meV_per_atom": 12, "magnetic_order_without_4f_moments": "none"}, "notes_on_the_results": {"notes": ["VASP then ran DD-RSH-CAM on one of the defect's structures and on the perfect cell, with the atoms held. Those are the states that were stable in r²SCAN or might become so, with any other spin that lay lowest in PBEsol but that neither of the two could hold, and the hybrid hasn't tested any other charge. The valence-band top is the perfect cell's highest level, moved by r²SCAN's step from its k-point to the true top, and the gap of 1.8 eV is DD-RSH-CAM's by our DFT code. These values leave out spin–orbit coupling, which narrows the ground state's gap by 0.28 eV. The 4f electrons of Nd are held in the core, so any band edge, level or trapping that they would bring is left out. DD-RSH-CAM's share of exact exchange falls from 100% at short range to 13% at long range, which is the inverse of the crystal's electronic permittivity, and is half way between at 0.4 Å.", "The defect is neutral at every Fermi level, with no level found in the gap. No positive state was found to be stable in the gap. No negative state was found to be stable in the gap.", "Counting from the valence-band top, the study from r²SCAN+rVV10's energies, in HSE06's gap of 1.5 eV, has no level in the gap.", "At a charge of 0, it has 6 Te at 2.97 Å, where Nd had 6 Te at 3.14 Å.", "The remaining notes are on the crystal's structure and ground state.", "The ground state's band edges weren't searched for again with spin–orbit coupling, so its gap with that may be too wide."], "on_the_method": {"known_error": "This sort of defect wasn't checked systematically, but donors' levels deeper than 0.1 eV were 0.4 eV from measured ones on average, and anion vacancies' 0.2 eV."}}, "run_times": {"this_property": ["Our DFT code, r²SCAN DFPT permittivity and Born charges with their ground state, 2 runs (12 atoms): 5.5 min (45 k-points, 96-point k-mesh for the field's response in a reduced basis) and 23 min (180 k-points, 640-point k-mesh for the field's response in a reduced basis) on 16 vCPUs (Intel Xeon).", "Our DFT code, RPA@r²SCAN dielectric matrix at one q-point with its ground state (12 atoms, 3 k-points, 1,499 empty bands, 150 eV screening cutoff): 42 s on 16 vCPUs (Intel Xeon).", "Our DFT code, DD-RSH-CAM single point (12 atoms, 45 k-points): 4.0 min on 16 vCPUs (Intel Xeon).", "Our DFT code, DD-RSH-CAM's screened stand-in single point with band energies (12 atoms, 45 k-points, bands at 4 k-points): 5.1 min on 16 vCPUs (Intel Xeon).", "Our DFT code, r²SCAN single point, 2 runs (12 atoms): 13 s (3×3×3 k-mesh) and 31 s (108 k-points) on 4 vCPUs (Intel Xeon).", "Our DFT code, r²SCAN single point with band energies (12 atoms, 3×3×3 k-mesh, bands at 69 k-points): 12 s on 16 vCPUs (Intel Xeon).", "Our DFT code, r²SCAN single point with band energies, 3 runs (12 atoms): from 18 s (3×3×3 k-mesh, bands at 15 k-points) to 25 s (3×3×3 k-mesh, bands at 32 k-points) on 4 vCPUs (Intel Xeon), summing to 62 s.", "Our DFT code, HSE06 single point with band energies (12 atoms, 45 k-points, bands at 4 k-points): 3.9 min on 16 vCPUs (Intel Xeon).", "Our DFT code, r²SCAN DFPT Γ-point phonons, permittivity and Born charges with their ground state (12 atoms, 45 k-points, 96-point k-mesh for the field's response in a reduced basis): 13 min on 16 vCPUs (AMD EPYC).", "pydefect, finite-size charge corrections, 11 runs: 2 to 3 s each on 4 vCPUs, summing to 26 s.", "Its runs, timed or not, include those on the perfect crystal, and the semilocal search for the defect's structures."]}}